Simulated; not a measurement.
{"formula": "Ca3Pd6PtB2", "space_group": "R-3m", "property": "optical response and colour of a metal", "method": {"name": "r²SCAN", "program": "dft", "known_error": "In our tests on 21 metals, its reflectance near 633 nm missed the measured one by 4 percentage points in the median, but by 19 to 28 in copper, TiN and AuAl₂, and in an earlier test by 38 in VN."}, "notes": ["The spectrum is that of independent particles, without local fields or spin–orbit coupling. The free electrons' damping isn't calculated, but taken as 0.1 eV. The transitions between bands are smeared by 0.1 eV, and their lifetimes, which would smooth peaks and dips, are left out.", "A reflectance is a flat surface's at normal incidence, and the colour is that of its mirror reflection in daylight. They and ε are means over polarisations. The film is free-standing and has that mean ε, and the sunlight is AM1.5G. The sphere is far smaller than the wavelength, and a value for a range is a mean over photon energy.", "The lowest plasmon is taken as the first energy at which ε₁ rises through zero with an ε₂ under 2, or under 5 if that zero is sharp. The strongest peak of energy loss can lie far higher. Over 8 eV ε₁ often grazes zero, so the plasmon can be many eV wide, and another zero could have counted. Its energy hasn't been tested against measurement."], "values": {"unscreened_plasma_energy_of_free_electrons_eV": 2.77, "least_unscreened_plasma_energy_over_polarisations_eV": 2.26, "polarisation_of_plasmon_and_onset": "along c", "lowest_plasmon_eV": 9.5, "interband_onset_eV": null, "reflectance_percent": {"450 nm": 51, "550 nm": 59, "633 nm": 58, "650 nm": 59}, "permittivity_at_633_nm": {"ε1": -4.8, "ε2": 18}, "interband_ε2": {"0.5 eV": 52, "0.75 eV": 51, "1 eV": 47, "1.25 eV": 42, "1.5 eV": 25, "2 eV": 18, "3 eV": 8.1, "5 eV": 5.6}, "plasmonic_quality_−ε1/ε2_at_633_nm": 0.27, "colour_CIELAB": {"L*": 81, "a*": -3, "b*": 6, "C*": 7}, "sunlight_absorbed_by_an_opaque_piece_percent": 39, "daylight_through_a_10_nm_film_percent": 27, "width_of_hyperbolic_range_eV": 0.0, "absorption_of_a_small_sphere_in_water_um2_per_um3": {"400 to 700 nm": 22, "700 to 1350 nm": 4.7}, "mean_interband_ε2_from_800_to_2500_nm": 44}, "structure": {"cell": {"a": 5.489, "c": 22.764}, "sites": [["Ca", "3a", 0, 0, 0], ["Ca", "6c", 0, 0, 0.1454], ["Pd", "18h", 0.1653, 0.8347, 0.3977], ["Pt", "3b", 0, 0, 0.5], ["B", "6c", 0, 0, 0.3314]], "relaxed_in": "r²SCAN", "starting_structure": "a calculated one from the Open Quantum Materials Database"}, "ground_state": {"method": "r²SCAN", "program": "dft", "energy_above_hull_meV_per_atom": 28, "magnetic_order": "none"}, "notes_on_the_results": {"notes": ["The free electrons' plasma energy is 2.77 eV (2.3 across c and 3.6 along c). The plasmon is given for light polarised along c, where the crystal conducts best. That polarisation's ε₁ first rises through zero at 0.83 eV, but with an ε₂ of 40 that is too damped to count as a plasmon. The lowest zero that is sharp, or has little loss, is the plasmon at 9.50 eV.", "For light polarised along c, the ε₂ of the transitions between bands is already over 1 at 0.3 eV, the lowest energy that is looked at, so no onset is given. A clear window, in which it stays under 1 just above the plasmon, is looked for only where the plasmon lies under 5 eV.", "At 633 nm, depending on the polarisation, it reflects 55% across c and 64% along c, a contrast of 9 points.", "The absorption of a small sphere of it in water has no strong, clear peak between 0.5 and 5 eV, but rises to 72 μm² per μm³ by 5 eV. The sphere's plasmon needs ε₁ near −3.5 and a small ε₂.", "From 5.91 eV to 7.18 eV, ε₁ is negative for one polarisation and positive for another, and that is the widest of several such stretches. But to count as hyperbolic it has to be larger in size than ε₂ in both, and no such range is 0.05 eV wide. Within that stretch it comes nearest at 6.44 eV, where ε is −0.99 + 4.1i across c and 0.52 + 3.8i along c."]}, "run_times": {"this_property": ["r²SCAN single point with independent-particle optics (12 atoms, 320 k-points, 192 bands, k·p interpolation between the k-points): 2.5 min on 4 vCPUs (AMD EPYC)."]}}